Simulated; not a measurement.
{"formula": "Y2MgNi3Ge4", "space_group": "P-4m2", "property": "plasma frequency and Fermi velocity", "method": {"name": "r²SCAN", "program": "The DFT code and BoltzTraP2 26.3.1", "known_error": "In our tests on 28 metals, its plasma frequencies missed the measured ones by 13% in the median and were mostly too high, most of all in the magnets Fe and FeSn, at 1.7 and 2.6 times the measured."}, "notes": ["BoltzTraP2 interpolated the bands from 315 irreducible k-points. The sums over the Fermi surface are at 300 K, without spin–orbit coupling. The plasma frequency is Drude's, unscreened. All electrons are taken to have one mean free path λ, which isn't calculated. Correlations that make electrons heavier are left out."], "values": {"plasma_frequency_eV": 4.48, "rms_fermi_velocity_1e5_m_per_s": 6.0, "resistivity_times_mean_free_path_1e-16_ohm_m2": 15.1, "lowest_plasma_frequency_eV": 2.95, "highest_plasma_frequency_eV": 5.07, "resistivity_times_mean_free_path_along_best_axis_1e-16_ohm_m2": 11.8, "resistivity_times_mean_free_path_along_worst_axis_1e-16_ohm_m2": 33.5}, "structure": {"cell": {"a": 4.062, "c": 10.179}, "sites": [["Y", "2g", 0, 0.5, 0.2646], ["Mg", "1a", 0, 0, 0], ["Ni", "1b", 0.5, 0.5, 0], ["Ni", "2g", 0, 0.5, 0.6177], ["Ge", "1c", 0.5, 0.5, 0.5], ["Ge", "1d", 0, 0, 0.5], ["Ge", "2g", 0, 0.5, 0.8461]], "relaxed_in": "r²SCAN", "starting_structure": "a calculated one from the Alexandria database"}, "ground_state": {"method": "r²SCAN", "program": "dft", "energy_above_hull_meV_per_atom": 33, "magnetic_order": "none"}, "notes_on_the_results": {"notes": ["The plasma frequency is 5.07 eV in the ab plane and 2.95 along c, with a root mean square of 4.48. On their own k-mesh, these sums have 0.36 states per eV and atom at the Fermi level.", "The resistivity times λ is 11.8 × 10⁻¹⁶ Ω m² in the ab plane and 33.5 along c, with a harmonic mean of 15.1."]}, "run_times": {"this_property": ["r²SCAN single point with band energies (10 atoms, 256 k-points, bands at 56 k-points): 27 s on 4 vCPUs (AMD EPYC).", "r²SCAN single point with band energies, 4 runs (10 atoms, 256 k-points): from 8 s (bands at 135 k-points) to 28 s (bands at 320 k-points) on 16 vCPUs (AMD EPYC), summing to 79 s.", "BoltzTraP2, band interpolation and Boltzmann transport, 3 runs (10 atoms, 6 bands): from 4 s (56 irreducible k-points) to 5 s (315 irreducible k-points) on 4 vCPUs (AMD EPYC), summing to 13 s.", "Together these used 24 vCPU-minutes."]}}